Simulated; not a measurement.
{"material": "amorphous Si₃N₄", "defect": "N vacancy", "method": "These results are calculated by density functional theory, in the hybrid HSE06 unless a key names another functional. The film is modelled by 6 periodic cells, with no surface, which were chosen from 32 for a low energy, a wide gap and few dangling bonds. First learned NEP potentials quenched them from the melt at about 20 K/ps and a chosen density, with springs against gas molecules, and the learned PET-MAD-S 1.6 annealed those. r²SCAN then aged each by keeping whichever of over 100 local disturbances lowered it, and r²SCAN+rVV10 relaxed it to zero stress. Plain r²SCAN then relaxed its atoms once more. Each site is a random N atom of a cell. The film only relaxes about the defect, and isn't melted or annealed with it. The search can move the defect by a bond or more, and to another place at each charge. Our plane-wave PAW DFT code relaxed each charge at fixed volume and spin, first in r²SCAN (500 eV) from distorted starts and from the neighbouring charges' structures, and then in HSE06 (450 eV) from the best of those, and at some sites also from the bond that two holes make in the cell with nothing added, at Γ. Spin–orbit coupling and zero-point motion are left out. Charged cells have Kumagai and Oba's correction, and vertical levels that of Gake et al., both in our own code, with the film's dielectric constants from perturbation theory in r²SCAN, at Γ in one to three of its cells. A carrier that is trapped away from the defect gets a point charge of its own, even in a neutral cell. Where such a neutral has one pair and no spin, the defect's point charge is shifted by the dipole of the ions' moves. With a distant carrier the correction is rough, and can be off by more than the error stated below.", "known_error": "In our tests, mostly on vacancies, H and main-group guests in oxides and nitrides, a site's thermodynamic level in HSE06 moved by 0.05 eV in VASP at the same structures (root mean square), by 0.2 in a cell four times as large, and by 0.2 with 60% more starts, which moved a mean of six sites by 0.1. Most hardly moved, and a few by 1 eV or more. Those starts moved HSE06's vertical levels by 0.4 eV, and formation energies in both HSE06 and r²SCAN by 0.2, apart from two sites in Si₃N₄. Where we compared them, HSE06's gaps of such cells lay from about 1.5 eV under measured ones (SiO₂ and AlN) to about 1 over (Nb₂O₅), so whether a level near an edge is in a real film's gap isn't settled.", "check_against_measurements": "We found no measured level of an identified defect in an amorphous nitride. In HSE06, eleven vertical levels in amorphous oxides were 0.9 eV from measured absorption, photoemission and detrapping energies (root mean square), which misses our bar of 0.6, though an absorption also has the attraction that these leave out. The error in a change was 1.2 eV, against 2.1 for predicting none. HSE06's thermodynamic levels in two silicate glasses failed against redox potentials in melts: under 80% of pairs were in order, and changes were worse than predicting none. A melt compensates each charge and these cells don't, and the errors follow the defect's charge, by about 1 eV for each unit.", "warnings": ["Some of these results are doubtful; see the notes after them."], "definitions": "A level is the Fermi level at which two relaxed charges are equal in energy, whatever barrier lies between them. A vertical level keeps the atoms of its first charge, and has no attraction between electron and hole. Each method's edges are its own highest filled and lowest empty levels of the same cell with nothing added. They can be tail states, and they and the film's own traps can lie on the miscoordinated atoms that a fast quench leaves. U is the level at which a charge gains an electron less that at which it loses one. It is given only at sites where every carrier is on or beside the defect, so its mean needn't be the difference of the mean levels. A carrier counts as spread if under about half of it lies in a sphere of 15 atoms' volume. So small a cell can't hold a shallow, hydrogen-like state. A state with no unpaired electron is spin-restricted. Each method has its own state of each charge, which is the lowest that it found before any correction, except that one with a spread carrier has to be 0.7 eV lower to count, and one with a carrier trapped elsewhere 0.5 eV. Charges that weren't tried can be lower, as the film itself can trap further carriers. A bond is any contact within 0.45 Å of the covalent radii's sum that no third atom bridges at over 80°. But two cations, or two anions, that have two N or O neighbours in common count as bonded only if they share a filled orbital near the gap. Formation energies have the Fermi level at the method's own valence edge, and exchange atoms with N₂ molecules. They leave out what the glass itself gained, where undoing the defect shows a gain. That as first relaxed is of the vacancy where it was made, with no search. An atom's spin or share is that in its Voronoi cell. Where a state lists contacts between the film's cations, two that have an N or O neighbour in common appear only if they share a filled orbital near the gap. A real bond can be missing from that list.", "charges_tried": ["+3", "+2", "+1", "0", "−1"], "site": "3 of 12", "place_angstrom": [10.05, 8.76, 7.19], "bonds_of_the_N_that_was_there_in_r2scan": "Si at 1.68, Si at 1.75, Si at 1.93 Å", "the_host_cells_atoms_by_number_of_bonds_in_r2scan": {"N": {"2": 2, "3": 58, "4": 4}, "Si": {"4": 46, "5": 2}}, "structure_before_relaxing_made_from_the_r2scan_host": {"lattice_angstrom": [[10.363, -0.041, -0.136], [-0.044, 10.863, -0.003], [-0.137, -0.004, 10.615]], "positions_angstrom": {"N1": [3.04, 2.51, 8.43], "N2": [-0.09, 9.05, 1.24], "N3": [1.96, 9.87, 6.26], "N4": [-0.07, 11.38, 4.75], "N5": [0.28, 3.41, 8.57], "N6": [6.81, 1.57, 6.49], "N7": [0.49, 6.35, 8.91], "N8": [5.92, 7.85, 3.99], "N9": [4.31, 0.57, 6.84], "N10": [3.05, 3.86, 4.14], "N11": [4.93, 1.54, 4.39], "N12": [10.06, 4.34, 0.41], "N13": [9.51, 6.53, 1.94], "N14": [2.11, 1.58, 4.83], "N15": [7.26, 5.48, 0.38], "N16": [8.99, 7.84, 4.51], "N17": [4.69, 0.67, 9.92], "N18": [4.78, 9.0, 10.05], "N19": [0.64, 0.8, 7.42], "N20": [9.69, 5.72, 6.24], "N21": [2.15, 7.24, 5.91], "N22": [6.83, 2.34, 9.8], "N23": [4.6, 6.34, 0.4], "N24": [0.63, 3.12, 2.92], "N25": [9.13, 1.8, 0.97], "N26": [2.05, 4.66, 6.71], "N27": [8.69, 7.51, 9.84], "N28": [7.23, 5.23, 6.66], "N29": [8.1, 3.93, 2.38], "N30": [4.66, 8.51, 6.81], "N31": [4.69, 3.41, 6.43], "N32": [3.4, 6.92, 8.5], "N33": [0.88, 5.75, 4.14], "N34": [4.54, 5.79, 5.53], "N35": [4.69, 3.61, 0.44], "N36": [1.81, 2.39, 0.62], "N37": [7.55, 8.2, 1.79], "N38": [2.55, 10.18, 0.77], "N39": [6.65, 3.65, 4.76], "N40": [8.69, -0.62, 2.88], "N41": [6.31, 1.79, 1.8], "N42": [3.6, 1.41, 2.37], "N43": [8.1, 1.71, 3.92], "N44": [7.56, 7.81, 6.54], "N45": [8.73, 0.95, 8.56], "N46": [0.87, 8.62, 3.64], "N47": [9.04, 2.95, 6.47], "N48": [3.75, 7.38, 2.89], "N49": [0.96, 0.48, 2.42], "N50": [7.62, 5.99, 4.08], "N51": [3.59, 9.48, 4.52], "N52": [2.67, 10.45, 8.66], "N53": [5.63, 10.14, 2.57], "N54": [8.56, 5.0, 8.76], "N55": [6.17, 7.05, 8.76], "N56": [2.23, 7.42, 0.35], "N57": [7.39, 10.55, 0.2], "N58": [5.56, 5.2, 2.7], "N59": [2.22, 4.71, 9.71], "N60": [8.18, 10.38, 5.86], "N61": [0.71, 9.08, 9.41], "N62": [2.53, 4.99, 1.76], "N63": [6.62, 9.94, 8.14], "Si64": [9.86, 1.98, 7.73], "Si65": [3.51, 10.14, 10.1], "Si66": [7.54, 6.21, 9.46], "Si67": [3.42, 2.16, 3.93], "Si68": [7.61, 0.29, 7.33], "Si69": [-0.07, 7.1, 3.56], "Si70": [3.61, 1.02, 8.36], "Si71": [1.25, 0.56, 5.87], "Si72": [4.93, 6.43, 3.76], "Si73": [6.28, 8.32, 7.52], "Si74": [5.98, 10.22, 9.72], "Si75": [1.0, 5.84, 5.91], "Si76": [5.22, 0.94, 2.8], "Si77": [3.81, 9.92, 6.21], "Si78": [7.52, 7.58, 3.44], "Si79": [2.05, 8.69, 4.9], "Si80": [8.7, 0.21, 4.36], "Si81": [7.75, 2.52, 5.39], "Si82": [1.98, 3.71, 8.28], "Si83": [2.07, 6.41, 9.5], "Si84": [8.74, 4.54, 7.14], "Si85": [10.15, 4.77, 9.37], "Si86": [2.92, 3.82, 0.46], "Si87": [9.01, 7.86, 0.9], "Si88": [2.27, 0.89, 1.43], "Si89": [0.0, 9.91, 2.71], "Si90": [6.99, 4.6, 3.44], "Si91": [5.61, 5.08, 0.93], "Si92": [0.8, 1.6, 3.7], "Si93": [5.21, 1.77, 6.05], "Si94": [1.71, 4.5, 3.22], "Si95": [7.26, 9.9, 1.81], "Si96": [1.07, 9.98, 7.97], "Si97": [3.63, 7.11, 6.8], "Si98": [0.2, 2.86, 1.2], "Si99": [5.88, 4.57, 6.0], "Si100": [3.42, 4.32, 5.73], "Si101": [7.94, 2.22, 2.23], "Si102": [5.66, 2.2, 0.15], "Si103": [3.22, 6.58, 1.46], "Si104": [8.75, 5.05, 1.27], "Si105": [8.83, 8.81, 6.04], "Si106": [4.71, 7.31, 9.63], "Si107": [1.38, 8.93, 0.37], "Si108": [10.0, 7.84, 8.69], "Si109": [8.15, 6.4, 5.68], "Si110": [8.03, 1.26, 10.16], "Si111": [4.7, 8.87, 3.36]}}, "gap_in_hse06_ev": 4.19, "gap_in_r2scan_ev": 3.3, "levels": [{"charges": "+3/+2", "above_valence_edge_in_hse06_ev": -0.65, "below_conduction_edge_in_hse06_ev": 4.84, "above_valence_edge_in_r2scan_ev": -1.38, "notes_on_hse06": ["Here it lies below the valence edge, so charge +3 is at best metastable.", "Here a carrier lies mainly on the film's atoms beyond the defect's first neighbours at charge +2, in a trap that the film has anyway or that the defect made, or the defect has moved."]}, {"charges": "+2/+1", "above_valence_edge_in_hse06_ev": 0.25, "below_conduction_edge_in_hse06_ev": 3.93, "above_valence_edge_in_r2scan_ev": -0.3, "notes_on_hse06": ["Here a carrier lies mainly on the film's atoms beyond the defect's first neighbours at charge +2, in a trap that the film has anyway or that the defect made, or the defect has moved."]}, {"charges": "+1/0", "above_valence_edge_in_hse06_ev": 2.49, "below_conduction_edge_in_hse06_ev": 1.7, "above_valence_edge_in_r2scan_ev": 1.86}, {"charges": "0/−1", "above_valence_edge_in_hse06_ev": 2.9, "below_conduction_edge_in_hse06_ev": 1.28, "above_valence_edge_in_r2scan_ev": 2.3}], "vertical_levels": [{"from_charge": "+3", "to_charge": "+2", "above_valence_edge_in_hse06_ev": 1.57, "below_conduction_edge_in_hse06_ev": 2.62}, {"from_charge": "+1", "to_charge": "0", "above_valence_edge_in_hse06_ev": 3.38, "below_conduction_edge_in_hse06_ev": 0.8}, {"from_charge": "0", "to_charge": "+1", "above_valence_edge_in_hse06_ev": 1.65, "below_conduction_edge_in_hse06_ev": 2.54}, {"from_charge": "0", "to_charge": "−1", "above_valence_edge_in_hse06_ev": 4.01, "below_conduction_edge_in_hse06_ev": 0.17}, {"from_charge": "−1", "to_charge": "0", "above_valence_edge_in_hse06_ev": 1.38, "below_conduction_edge_in_hse06_ev": 2.81}], "u_by_charge_in_hse06_ev": {"0": 0.41}, "neutral_formation_energy_as_first_relaxed_in_hse06_ev": 3.56, "neutral_formation_energy_as_first_relaxed_in_r2scan_ev": 3.66, "states_in_hse06": [{"charge": "+3", "unpaired_electrons": 0, "formation_energy_in_hse06_ev": 1.47, "formation_energy_in_r2scan_ev": 3.48, "correction_included_in_hse06_ev": 1.57, "other_minima": [{"uncorrected_energy_over_this_in_hse06_ev": -0.26, "unpaired_electrons": 0, "carriers": "some trapped elsewhere in the film"}], "unpaired_electrons_tried_in_either_method": [0], "starts": {"HSE06": 2, "r²SCAN": 7}, "largest_force_ev_per_angstrom": 0.034, "relaxed_positions_of_atoms_that_moved_over_0.15_angstrom": {"N61": [0.55, 9.06, 9.09], "Si78": [7.45, 7.48, 3.34], "Si96": [1.31, 10.19, 8.01], "Si105": [8.39, 8.85, 5.61], "Si107": [1.33, 8.97, 0.22], "Si108": [9.99, 7.61, 8.94]}}, {"charge": "+2", "unpaired_electrons": 1, "carriers": "some trapped elsewhere in the film", "lowest_of_the_charges_tried_at_fermi_levels": "below 0.25 eV", "formation_energy_in_hse06_ev": 0.82, "formation_energy_in_r2scan_ev": 2.1, "correction_included_in_hse06_ev": 0.65, "atoms_with_most_spin": [{"atom": "N22", "spin": 0.8, "from_where_the_vacancy_was_made_angstrom": 6.2, "bonds": "Si at 1.71, Si at 1.73 Å"}], "other_minima": [{"uncorrected_energy_over_this_in_hse06_ev": 0.62, "unpaired_electrons": 1, "carriers": "on or beside the defect"}], "unpaired_electrons_tried_in_either_method": [1], "starts": {"HSE06": 4, "r²SCAN": 16}, "largest_force_ev_per_angstrom": 0.017, "relaxed_positions_of_atoms_that_moved_over_0.15_angstrom": {"N22": [6.95, 2.42, 9.99], "N52": [2.83, 10.52, 8.71], "N60": [8.36, 10.31, 5.98], "N61": [0.62, 9.12, 9.14], "Si96": [1.32, 10.23, 8.05], "Si105": [8.88, 8.67, 6.22], "Si107": [1.33, 8.98, 0.2], "Si108": [9.9, 7.81, 8.54], "Si110": [8.13, 1.18, 10.24]}}, {"charge": "+1", "unpaired_electrons": 0, "carriers": "on or beside the defect", "lowest_of_the_charges_tried_at_fermi_levels": "above 0.25 eV and below 2.49 eV", "formation_energy_in_hse06_ev": 1.07, "formation_energy_in_r2scan_ev": 1.8, "correction_included_in_hse06_ev": 0.14, "unpaired_electrons_tried_in_either_method": [0, 2], "starts": {"HSE06": 1, "r²SCAN": 20}, "largest_force_ev_per_angstrom": 0.011, "relaxed_positions_of_atoms_that_moved_over_0.15_angstrom": {"N52": [2.82, 10.5, 8.7], "N60": [8.36, 10.31, 5.98], "N61": [0.62, 9.12, 9.14], "Si96": [1.31, 10.23, 8.04], "Si105": [8.87, 8.68, 6.22], "Si107": [1.32, 8.97, 0.2], "Si108": [9.89, 7.8, 8.54]}}, {"charge": "0", "unpaired_electrons": 1, "carriers": "on or beside the defect", "lowest_of_the_charges_tried_at_fermi_levels": "above 2.49 eV and below 2.90 eV", "formation_energy_in_hse06_ev": 3.56, "formation_energy_in_r2scan_ev": 3.66, "atoms_with_most_spin": [{"atom": "Si108", "spin": 0.31, "from_where_the_vacancy_was_made_angstrom": 1.7, "bonds": "N at 1.77, N at 1.78, N at 1.80 Å"}, {"atom": "Si105", "spin": 0.27, "from_where_the_vacancy_was_made_angstrom": 1.4, "bonds": "N at 1.76, N at 1.79, N at 1.94 Å"}], "unpaired_electrons_tried_in_either_method": [1], "starts": {"HSE06": 1, "r²SCAN": 20}, "largest_force_ev_per_angstrom": 0.033, "relaxed_positions_of_atoms_that_moved_over_0.15_angstrom": {"N61": [0.61, 9.08, 9.16], "Si96": [1.27, 10.18, 8.03], "Si105": [9.04, 8.75, 6.2], "Si107": [1.31, 8.95, 0.2], "Si108": [9.84, 7.76, 8.57]}}, {"charge": "−1", "unpaired_electrons": 0, "carriers": "on or beside the defect", "lowest_of_the_charges_tried_at_fermi_levels": "above 2.90 eV", "formation_energy_in_hse06_ev": 6.46, "formation_energy_in_r2scan_ev": 5.96, "correction_included_in_hse06_ev": 0.25, "N_atoms_that_moved_over_1.2_angstrom_and_may_have_moved_the_defect": 1, "shortest_new_or_shortened_unbridged_contacts_between_the_films_cations": ["Si69–Si78 at 2.40 Å"], "unpaired_electrons_tried_in_either_method": [0], "starts": {"HSE06": 1, "r²SCAN": 18}, "largest_force_ev_per_angstrom": 0.022, "relaxed_positions_of_atoms_that_moved_over_0.15_angstrom": {"N8": [6.07, 7.93, 4.01], "N12": [10.06, 4.18, 0.33], "N13": [9.64, 6.39, 1.62], "N16": [10.0, 8.79, 7.19], "N28": [7.22, 5.15, 6.79], "N50": [7.74, 6.13, 4.24], "N58": [5.72, 5.28, 2.7], "Si69": [-0.18, 7.03, 3.34], "Si72": [5.13, 6.52, 3.75], "Si78": [7.96, 7.77, 3.61], "Si90": [7.16, 4.75, 3.48], "Si109": [8.06, 6.36, 5.9]}}], "notes_on_the_results": {"warnings": ["In Si₃N₄, in both HSE06 and r²SCAN, a longer search lowered a few sites of defects in place of N by 2 eV or more, as the network rebonded about them, so these formation energies are the least settled."]}}